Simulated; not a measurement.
{"formula": "Sc12Ni6Au", "space_group": "Im-3", "property": "magnetic moments under pressure", "method": {"name": "r²SCAN, from cells of slightly less and more volume with the shape and atoms relaxed, at 0 K", "program": "dft", "known_error": "In our tests of r²SCAN on three strongly magnetic metals, the net moment's fall with pressure was within 12% of the measured one in two of them, but three times too small in YFe₂, and in 29 crystals whose d ln m/d ln V was 1 or more, another meta-GGA found no magnetic order in half, and typically differed by a factor of two in the rest."}, "notes": ["The values leave out spin–orbit coupling."], "caution": "Some of these results are doubtful; see the notes after them.", "values": {"log_moment_slope_with_log_volume": null, "hydrostatic_bulk_modulus_GPa": 84.0}, "structure": {"cell": {"a": 8.932}, "sites": [["Sc", "24g", 0, 0.186, 0.2943], ["Ni", "12e", 0.1307, 0, 0.5], ["Au", "2a", 0, 0, 0]], "relaxed_in": "r²SCAN", "starting_structure": "a calculated one from the Alexandria database"}, "ground_state": {"method": "r²SCAN", "program": "dft", "energy_above_hull_meV_per_atom": 38, "magnetic_order": "ferromagnetic", "kind_of_order_is_decided_in_this_method": false}, "notes_on_the_results": {"notes": ["With 2% less and more volume (steps of 0.02 in ln V), and the shape and atoms relaxed, in the same magnetic order, the pressure changes by +1.75 and −1.61 GPa, which is a bulk modulus of 84.0 GPa.", "The integral of the spin density's size, which is 0.16 μB per atom, changes by −0.13% when squeezed and by +0.83% when stretched. Those make no single slope, as where the spin state changes. The squeezed side alone gives a d ln m/d ln V of 0.07 and the stretched side 0.42, and neither counts as a result.", "The remaining notes are on the crystal's structure and ground state.", "The magnetic order is undecided, since a rougher run with opposed spins, which are slight within the atomic spheres, ended near or below parallel spins and wasn't followed up. DFT often gives a metal weak moments that the real one lacks, so this one's may not be real."]}, "run_times": {"this_property": ["r²SCAN relaxation in a fixed cell, 3 runs (19 atoms, 256 k-points, spin-polarised): from 46 s (2 steps) to 80 s (4 steps) on 16 vCPUs (Intel Xeon), summing to 3.2 min."]}}